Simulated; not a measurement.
{"formula": "InTe3", "space_group": "Cmcm", "property": "band gap", "method": {"name": "HSE06, without phonons or spin–orbit coupling, but for the values that name the coupling", "program": "dft", "known_error": "In our tests HSE06 closed several narrow gaps, of up to 0.3 eV, and an optical one of 0.75 eV. A zero can also be false where the real crystal has a lower symmetry."}, "notes": ["The calculation keeps the crystal's symmetry, so it could miss a gap that needs orbitals or charges to order, or atoms to pair."], "values": {"band_gap_eV": 0.0, "band_gap_with_spin_orbit_eV": 0.0}, "structure": {"cell": {"a": 4.387, "b": 25.621, "c": 4.371}, "sites": [["In", "4c", 0, 0.1896, 0.25], ["Te", "4c", 0, 0.0746, 0.25], ["Te", "4c", 0, 0.3036, 0.25], ["Te", "4c", 0, 0.4332, 0.25]], "relaxed_in": "r²SCAN+rVV10", "starting_structure": "a calculated one from the Alexandria database"}, "ground_state": {"method": "r²SCAN+rVV10", "program": "dft", "energy_above_hull_meV_per_atom": 79, "band_gap_eV": 0.0, "band_gap_with_spin_orbit_eV": 0.0, "magnetic_order": "none"}, "notes_on_the_results": {"notes": ["When HSE06 is made self-consistent with spin–orbit coupling, there is still no gap.", "The remaining notes are on the crystal's structure and ground state.", "The crystal's relaxation began in space group P2_1/m with 8 atoms in the primitive cell, and ended within 0.03 Å of the higher symmetry of space group Cmcm."]}, "run_times": {"this_property": ["HSE06 single point with band energies (8 atoms, 60 k-points, bands at 12 k-points): 2.8 min on 16 vCPUs (AMD EPYC).", "r²SCAN+SOC single point with band energies (8 atoms, 120 k-points, with a search for the band edges over many further k-points): 41 s on 16 vCPUs (AMD EPYC).", "HSE06+SOC single point with band energies (8 atoms, 60 k-points, bands at 3 k-points): 9.3 min on 32 vCPUs (AMD EPYC).", "r²SCAN single point (8 atoms, 50 k-points): 9 s on 4 vCPUs (Intel Xeon Platinum 8375C).", "r²SCAN single point (8 atoms, 378 k-points): 10 s on 16 vCPUs (AMD EPYC).", "r²SCAN single point with band energies (8 atoms, 196 k-points, bands at 270 k-points): 16 s on 16 vCPUs (AMD EPYC).", "Together these used 6.0 vCPU-hours."]}}